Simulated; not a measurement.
{"material": "amorphous Sc₀.₈Ti₀.₂O₁.₆ on Si", "family": "amorphous insulators on silicon, germanium and other cubic channels", "design": {"channel": "Si", "host": "Sc", "guest": "Ti", "share": 0.2, "nitrogen": 0}, "what": "one cell of amorphous Sc₀.₈Ti₀.₂O₁.₆", "formula": "Sc32Ti8O64", "method": "Quenched from the melt with the learned potential PET-MAD, which also gave the vibrations, and relaxed with its cell in r²SCAN (our DFT code). The gap with vibrations is from one snapshot, so its difference from the gap at rest is noisy. A gap is at Γ. It passes over one filled level for every 20 anions, and up to as many empty ones that are spread over fewer than ten atoms. The optical permittivity is from r²SCAN in VASP.", "check_against_measurements": {"summary": "This method failed its check, against internal photoemission from one group on 12 channels and photoemission from seven groups on silicon. Between channels, a change in the insulator's conduction edge over the channel's valence edge was 0.68 eV off (root mean square), where 0.5 was allowed and predicting no change gives 0.70. A change of insulator was 0.69 eV off for electrons, against 0.64, and 0.87 for holes, against 0.92. Without silica, both were about twice as far off as predicting no change. Against internal photoemission, the conduction edges of insulators other than silica lay 0.5 eV too low on silicon, on average, and 0.5 eV too high on germanium. Barriers for holes were 0.7 eV too high on average, and Al₂O₃'s and HfO₂'s on silicon 0.9 to 2.3 eV too high. Nine of the alloy channels weren't compared, SiGe among them. The channel's gap, which the barrier for electrons subtracts, is unchecked, as are the density, the permittivity and the bonds.", "properties": {}}, "caveats": ["By our own rule, a cell is partly crystallised if its cations' strongest Bragg peak is over half a perfect crystal's. Glassy ones have 0.15 to 0.4 of it, and some lie between.", "The hybrid's gaps of these glasses can miss those of real films by about 2 eV either way. Silica's is 9.9 eV against a measured 8.9 (Afanas'ev and Stesmans, 2000)."], "quench_ps": 13.8, "partly_crystallised": false, "density_g_cm3": 3.474, "optical_permittivity_zz": 4.104, "gap_ev": {"r2scan": 4.019, "hse06": 5.283, "dielectric_dependent_pbe0": 5.993, "dielectric_dependent_pbe0_with_vibrations": 5.861}, "cations": {"Sc": {"anions_around": 5.812, "median_bond_angstrom": 2.11}, "Ti": {"anions_around": 4.875, "median_bond_angstrom": 1.859}}, "largest_force_left_ev_angstrom": 0.035, "structure_from_learned_potential": {"lattice_angstrom": [[11.062, 0.0, 0.0], [0.0, 11.062, 0.0], [0.0, 0.0, 11.062]], "sites_fractional": [["O", 0.162, 0.5912, 0.8825], ["O", 0.0751, 0.6266, 0.6271], ["O", 0.6072, 0.618, 0.632], ["O", 0.6347, 0.8556, 0.6281], ["O", 0.9877, 0.5136, 0.2561], ["O", 0.4071, 0.9582, 0.2387], ["Ti", 0.7717, 0.181, 0.6068], ["Ti", 0.0999, 0.4571, 0.5593], ["Sc", 0.7163, 0.724, 0.739], ["O", 0.3834, 0.1632, 0.4552], ["Sc", 0.4895, 0.9211, 0.0459], ["O", 0.6487, 0.6348, 0.8985], ["O", 0.086, 0.9157, 0.1679], ["Sc", 0.0063, 0.6351, 0.8026], ["Sc", 0.9965, 0.9319, 0.6961], ["O", 0.76, 0.5698, 0.4418], ["Sc", 0.8709, 0.3951, 0.3494], ["Ti", 0.9141, 0.2861, 0.0777], ["O", 0.8772, 0.0574, 0.5851], ["O", 0.4033, 0.9086, 0.5071], ["Sc", 0.6503, 0.5798, 0.2903], ["Sc", 0.002, 0.8434, 0.0113], ["Sc", 0.2474, 0.9873, 0.1364], ["O", 0.8357, 0.8911, 0.0826], ["O", 0.9068, 0.4432, 0.0261], ["O", 0.9472, 0.4575, 0.513], ["Sc", 0.0427, 0.9051, 0.3409], ["O", 0.3942, 0.301, 0.1892], ["O", 0.0838, 0.6766, 0.1116], ["O", 0.111, 0.4037, 0.7223], ["Sc", 0.5159, 0.7491, 0.5296], ["O", 0.5201, 0.6976, 0.3595], ["O", 0.2369, 0.7786, 0.3599], ["O", 0.0144, 0.7333, 0.398], ["Ti", 0.4111, 0.4695, 0.1898], ["O", 0.5736, 0.337, 0.9938], ["Sc", 0.5428, 0.2016, 0.1155], ["O", 0.0318, 0.8115, 0.8228], ["O", 0.2014, 0.01, 0.9521], ["Sc", 0.2515, 0.4367, 0.8475], ["O", 0.5907, 0.1609, 0.2891], ["O", 0.7922, 0.3091, 0.71], ["O", 0.9217, 0.2626, 0.2344], ["Sc", 0.7207, 0.9419, 0.2211], ["Sc", 0.4988, 0.0322, 0.3832], ["Sc", 0.4621, 0.2275, 0.6198], ["Sc", 0.9093, 0.6507, 0.5233], ["O", 0.3722, 0.6545, 0.5968], ["O", 0.3441, 0.3585, 0.6827], ["O", 0.5148, 0.171, 0.7875], ["Sc", 0.4631, 0.5055, 0.6663], ["O", 0.4972, 0.4624, 0.3274], ["Sc", 0.1294, 0.6276, 0.2947], ["Sc", 0.5995, 0.9891, 0.7477], ["O", 0.1648, 0.0387, 0.4233], ["O", 0.2406, 0.2388, 0.8728], ["O", 0.0614, 0.2351, 0.0158], ["O", 0.4664, 0.9405, 0.8644], ["O", 0.5578, 0.3725, 0.5579], ["O", 0.6107, 0.4305, 0.7826], ["O", 0.2021, 0.153, 0.2011], ["O", 0.7936, 0.2091, 0.9952], ["Sc", 0.6741, 0.2668, 0.8512], ["Sc", 0.2472, 0.6406, 0.0338], ["O", 0.7125, 0.4051, 0.2665], ["O", 0.9033, 0.684, 0.9673], ["O", 0.6204, 0.1058, 0.5691], ["Ti", 0.5528, 0.5018, 0.9281], ["O", 0.8666, 0.9426, 0.3438], ["Sc", 0.7309, 0.4612, 0.6175], ["Ti", 0.9287, 0.5805, 0.111], ["O", 0.3325, 0.8068, 0.0762], ["Ti", 0.0858, 0.113, 0.9017], ["O", 0.6031, 0.814, 0.1353], ["O", 0.3964, 0.1107, 0.0399], ["O", 0.7371, 0.0977, 0.7881], ["O", 0.7834, 0.6362, 0.1679], ["Sc", 0.7284, 0.7432, 0.0214], ["O", 0.6348, 0.9161, 0.3805], ["O", 0.4103, 0.537, 0.8502], ["Sc", 0.2137, 0.7085, 0.5339], ["O", 0.2771, 0.4411, 0.0363], ["Sc", 0.6053, 0.3179, 0.3811], ["O", 0.6348, 0.0415, 0.0752], ["O", 0.7112, 0.869, 0.8658], ["O", 0.1906, 0.5404, 0.4461], ["O", 0.9593, 0.0099, 0.9197], ["O", 0.7705, 0.2896, 0.476], ["Sc", 0.1855, 0.2419, 0.6792], ["Sc", 0.3634, 0.0882, 0.8582], ["Sc", 0.781, 0.0224, 0.9533], ["Sc", 0.7709, 0.93, 0.5021], ["O", 0.3121, 0.0961, 0.6709], ["Sc", 0.3882, 0.7684, 0.2595], ["O", 0.1484, 0.2964, 0.506], ["O", 0.0738, 0.1074, 0.7354], ["O", 0.8415, 0.5928, 0.7024], ["O", 0.5215, 0.5499, 0.0991], ["Ti", 0.2683, 0.9894, 0.5473], ["Sc", 0.2598, 0.2593, 0.0664], ["O", 0.8727, 0.8155, 0.6071], ["Sc", 0.2283, 0.2013, 0.3699], ["O", 0.3006, 0.5977, 0.2128], ["O", 0.1599, 0.8817, 0.6072]]}, "structure_after_r2scan": {"lattice_angstrom": [[11.107, -0.194, -0.208], [-0.194, 11.148, -0.008], [-0.208, -0.008, 10.99]], "sites_fractional": [["O", 0.1599, 0.5814, 0.8848], ["O", 0.0749, 0.6184, 0.6338], ["O", 0.6055, 0.6183, 0.6307], ["O", 0.6432, 0.8558, 0.6244], ["O", 0.9816, 0.5124, 0.2537], ["O", 0.4112, 0.9564, 0.2431], ["Ti", 0.7579, 0.1843, 0.5984], ["Ti", 0.0946, 0.4511, 0.5601], ["Sc", 0.7201, 0.724, 0.7376], ["O", 0.3727, 0.1593, 0.4559], ["Sc", 0.4928, 0.9233, 0.0481], ["O", 0.6525, 0.6328, 0.8939], ["O", 0.0932, 0.9129, 0.1692], ["Sc", 0.005, 0.63, 0.8077], ["Sc", 0.0108, 0.9221, 0.7087], ["O", 0.7575, 0.5731, 0.4412], ["Sc", 0.8575, 0.3951, 0.3448], ["Ti", 0.9198, 0.2901, 0.0724], ["O", 0.8632, 0.0688, 0.5744], ["O", 0.4115, 0.9127, 0.5175], ["Sc", 0.648, 0.5893, 0.2871], ["Sc", 0.0026, 0.8438, 0.0132], ["Sc", 0.2541, 0.9883, 0.1392], ["O", 0.8403, 0.8938, 0.0802], ["O", 0.9061, 0.445, 0.0177], ["O", 0.9422, 0.4558, 0.5089], ["Sc", 0.0516, 0.8901, 0.3421], ["O", 0.4152, 0.3098, 0.1793], ["O", 0.0809, 0.675, 0.113], ["O", 0.1091, 0.3943, 0.7223], ["Sc", 0.5132, 0.7486, 0.5338], ["O", 0.5274, 0.7126, 0.3605], ["O", 0.2392, 0.7764, 0.3648], ["O", 0.0253, 0.7209, 0.4066], ["Ti", 0.4106, 0.4767, 0.182], ["O", 0.5892, 0.3407, 0.9923], ["Sc", 0.5564, 0.2055, 0.1163], ["O", 0.0501, 0.8037, 0.8324], ["O", 0.2004, 0.0152, 0.9563], ["Sc", 0.2515, 0.4337, 0.8494], ["O", 0.581, 0.1719, 0.2935], ["O", 0.7845, 0.3106, 0.7056], ["O", 0.9129, 0.2672, 0.2308], ["Sc", 0.7287, 0.9384, 0.22], ["Sc", 0.5048, 0.0396, 0.3898], ["Sc", 0.4556, 0.229, 0.6206], ["Sc", 0.9115, 0.6463, 0.5267], ["O", 0.3706, 0.6546, 0.6], ["O", 0.3392, 0.3564, 0.6818], ["O", 0.5121, 0.1736, 0.7903], ["Sc", 0.4582, 0.5045, 0.6648], ["O", 0.4906, 0.4821, 0.3284], ["Sc", 0.1312, 0.6194, 0.2971], ["Sc", 0.5937, 0.9861, 0.7423], ["O", 0.1613, 0.0283, 0.424], ["O", 0.2434, 0.2381, 0.8753], ["O", 0.0636, 0.2341, 0.017], ["O", 0.4648, 0.9432, 0.8651], ["O", 0.5456, 0.3771, 0.554], ["O", 0.6082, 0.4294, 0.7784], ["O", 0.2134, 0.1546, 0.2022], ["O", 0.8008, 0.2077, 0.9884], ["Sc", 0.6751, 0.2666, 0.8476], ["Sc", 0.242, 0.6452, 0.0355], ["O", 0.6982, 0.4123, 0.2612], ["O", 0.8992, 0.6875, 0.9631], ["O", 0.6012, 0.1135, 0.5706], ["Ti", 0.5592, 0.4981, 0.9255], ["O", 0.8762, 0.9185, 0.3454], ["Sc", 0.7223, 0.4611, 0.6152], ["Ti", 0.9248, 0.581, 0.108], ["O", 0.3315, 0.8099, 0.0758], ["Ti", 0.0851, 0.113, 0.9032], ["O", 0.6081, 0.8146, 0.1343], ["O", 0.404, 0.1099, 0.0435], ["O", 0.7301, 0.097, 0.785], ["O", 0.7839, 0.638, 0.1646], ["Sc", 0.7282, 0.7455, 0.0192], ["O", 0.6462, 0.9393, 0.3784], ["O", 0.4132, 0.5292, 0.8496], ["Sc", 0.2091, 0.7051, 0.5402], ["O", 0.2768, 0.4402, 0.0407], ["Sc", 0.5852, 0.3321, 0.3751], ["O", 0.6431, 0.044, 0.0805], ["O", 0.7058, 0.8689, 0.8655], ["O", 0.1884, 0.5351, 0.4511], ["O", 0.9592, 0.0005, 0.9073], ["O", 0.7523, 0.2986, 0.4721], ["Sc", 0.1826, 0.2389, 0.6778], ["Sc", 0.365, 0.0889, 0.8602], ["Sc", 0.7833, 0.0217, 0.9496], ["Sc", 0.7826, 0.9238, 0.5011], ["O", 0.3086, 0.0963, 0.6726], ["Sc", 0.3866, 0.771, 0.2633], ["O", 0.1381, 0.2917, 0.5054], ["O", 0.0748, 0.1024, 0.7357], ["O", 0.84, 0.5916, 0.7016], ["O", 0.5234, 0.5541, 0.0967], ["Ti", 0.2742, 0.9862, 0.5484], ["Sc", 0.2713, 0.2577, 0.0674], ["O", 0.8841, 0.8142, 0.6148], ["Sc", 0.2143, 0.1926, 0.3757], ["O", 0.2992, 0.602, 0.2115], ["O", 0.1668, 0.8776, 0.612]]}, "run_times": ["r²SCAN and HSE06 on the channel's crystal in our DFT code (8 atoms): 26 s on 16 vCPUs (Intel Xeon).", "melt, quench and vibrations of the glass with PET-MAD, 6 runs (104 atoms): 1,713 to 5,032 s each on 4 vCPUs (AMD EPYC).", "r²SCAN relaxation of the glass in our DFT code, 6 runs (104 atoms): 136 to 363 s each on 16 vCPUs (AMD EPYC).", "levels of the glass in our DFT code, once with HSE06 and twice with dielectric-dependent PBE0, 6 runs (104 atoms): 237 to 515 s each on 16 vCPUs (AMD EPYC, Intel Xeon).", "melt and quench of the insulator on the channel with PET-MAD, 10 runs (221 atoms): 498 to 1,504 s each on 16 vCPUs (AMD EPYC, Intel Xeon).", "r²SCAN relaxation of the stack in our DFT code, 10 runs (221 atoms): 108 to 782 s each on 16 vCPUs (AMD EPYC, Intel Xeon)."]}